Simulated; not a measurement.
{"formula": "MnPdAsO6", "space_group": "C2/c", "property": "lattice thermal conductivity", "of": {"temperature_K": 300}, "method": {"name": "the phonons' Boltzmann equation with three-phonon, four-phonon and isotope scattering but none by spins, and wave-like tunnelling between branches, on forces from r²SCAN+U", "program": "The DFT code, phono3py 4.13 and FourPhonon 1.3, with our own scripts for the force constants", "known_error": "In our test of r²SCAN near 300 K on 44 crystals that are bonded in three dimensions, it lay typically 13% above single crystals' measured values and 50% above polycrystals', and one in ten was off by a factor of 2. None of those was a metal or a magnet, or held hydrogen."}, "notes": ["The conductivity is a mean over directions, for the perfect lattice as it is at 0 K, whether or not that survives to this temperature.", "The forces are those of the ferromagnetic state that was calculated, at 0 K. Heat that the spins carry is left out, and so is their scattering of phonons. That scattering would lower the lattice's part, above all where the spins are disordered. In our test at 300 K, MnF₂, MnO and MnTe, and NiO and Fe₂O₃ with a U, came out at 0.7 to 1.4 times their measured conductivities, but Cr₂O₃ at 3.4 times.", "The strongest bonds set the cubic forces' share, which says little of a loosely held atom.", "The carriers' medians are weighted by the heat that each mode carries, and that of the free path needn't be the product of the other two. These medians follow whichever modes still carry the heat, so more scattering can raise them.", "The carriers' speed along a direction is only its part that way, and the figures that name no direction are of the mean.", "Branches are counted from the lowest at each wavevector.", "The phonons' mesh has 350 wavevectors, and a listed mode's share of the heat is that of all its equivalent wavevectors together. The modes nearest Γ also stand for the longer waves that the mesh misses, so their shares, and those of the lowest frequencies, depend on the mesh.", "Tunnelling between branches is in the conductivity, and is left out of the shares of the heat and of the medians.", "The crystal is taken as perfectly ordered, and any mixing of its elements on one kind of site, as in a solid solution, would usually lower the conductivity, and greatly if their masses differ widely.", "An element's sites are numbered in the order in which the structure lists them.", "The heat capacity and the diffusivity too are the vibrations' alone.", "Wavevectors q are in the reciprocal axes of the conventional cell.", "The remaining notes are on the crystal's structure and ground state.", "In our tests on oxides, the gap in r²SCAN with a U missed measured ones by 0.5 eV on average, and was about as often too wide as too narrow.", "r²SCAN+U can choose the wrong magnetic order, or give one to a crystal that really has none.", "With a U, an order of the d orbitals can distort a crystal far more than it really does."], "caution": "Some of these results are doubtful; see the notes after them.", "values": {"conductivity_W_per_m_K": 13, "conductivity_by_axis_W_per_m_K": {"a": 18, "b": 15, "c": 6.9}, "isotopically_pure_conductivity_W_per_m_K": 14, "conductivity_in_100_nm_grains_W_per_m_K": 8.8, "conductivity_by_axis_within_one_100_nm_grain_W_per_m_K": {"a": 12, "b": 9.3, "c": 4.8}, "frequency_below_which_heat_is_carried_in_100_nm_grains_cm-1": {"50%": 110, "90%": 257}, "percent_of_heat_by_the_lowest_three_branches_in_100_nm_grains": 56, "lattice_thermal_diffusivity_mm2_per_s": 4.6, "isochoric_heat_capacity_MJ_per_m3_K": 2.92, "heat_carriers": {"median_free_path_nm": 42, "median_speed_km_per_s": 3.8, "median_lifetime_ps": 9.9, "percent_of_heat_capacity_that_carries_half_the_heat": 1.5}, "heat_carriers_along_the_best_direction": {"median_speed_km_per_s": 3.2, "median_lifetime_ps": 8.8, "percent_of_heat_capacity_that_carries_half_the_heat": 0.95}, "heat_carriers_along_the_worst_direction": {"median_speed_km_per_s": 1.9, "median_lifetime_ps": 11, "percent_of_heat_capacity_that_carries_half_the_heat": 0.79}, "frequency_below_which_heat_is_carried_cm-1": {"50%": 93, "90%": 203}, "percent_of_heat_by_frequency_cm-1": {"0 to 50": 15, "50 to 100": 40, "100 to 150": 26, "150 to 200": 9, "200 to 250": 3, "250 to 300": 3, "over 300": 4}, "percent_of_heat_by_branch": {"1": 15, "2": 32, "3": 19, "4": 8, "5": 9, "6": 5, "7 to 54": 12}, "modes_that_carry_the_most_heat": [{"branch": 3, "at": "q = (1/7, 0, 0)", "equivalent_wavevectors": 2, "frequency_cm-1": 76, "speed_km_per_s": 7.6, "lifetime_ps": 26, "percent_of_heat": 3.4}, {"branch": 2, "at": "q = (0, 1/5, 0)", "equivalent_wavevectors": 2, "frequency_cm-1": 36, "speed_km_per_s": 4.6, "lifetime_ps": 86, "percent_of_heat": 3.0}, {"branch": 2, "at": "q = (0, 1/5, 1/5)", "equivalent_wavevectors": 4, "frequency_cm-1": 43, "speed_km_per_s": 4.2, "lifetime_ps": 48, "percent_of_heat": 2.5}, {"branch": 3, "at": "q = (0, 1/5, 0)", "equivalent_wavevectors": 2, "frequency_cm-1": 57, "speed_km_per_s": 7.2, "lifetime_ps": 28, "percent_of_heat": 2.5}, {"branch": 2, "at": "q = (1/7, 1/5, 0)", "equivalent_wavevectors": 4, "frequency_cm-1": 51, "speed_km_per_s": 4.1, "lifetime_ps": 43, "percent_of_heat": 2.4}, {"branch": 2, "at": "q = (1/7, 0, 0)", "equivalent_wavevectors": 2, "frequency_cm-1": 39, "speed_km_per_s": 4.4, "lifetime_ps": 43, "percent_of_heat": 1.9}, {"branch": 3, "at": "q = (0, 0, 1/5)", "equivalent_wavevectors": 2, "frequency_cm-1": 45, "speed_km_per_s": 5.4, "lifetime_ps": 30, "percent_of_heat": 1.4}, {"branch": 3, "at": "q = (0, 1/5, 1/5)", "equivalent_wavevectors": 4, "frequency_cm-1": 65, "speed_km_per_s": 6.4, "lifetime_ps": 11, "percent_of_heat": 1.3}], "heat_capacity_weighted_anharmonic_linewidth_percent_of_frequency": 0.98, "cubic_forces_at_classical_thermal_displacements_percent_of_harmonic": 12, "four_phonon_percent_of_heat_carrying_phonons_scattering": 2, "tunnelling_percent_of_conductivity": 3}, "structure": {"cell": {"a": 4.851, "b": 8.623, "c": 8.713, "beta": 92.65}, "sites": [["Mn", "4a", 0, 0, 0], ["Pd", "4e", 0, 0.3437, 0.25], ["As", "4e", 0, 0.6777, 0.25], ["O", "8f", 0.1606, 0.4809, 0.871], ["O", "8f", 0.165, 0.1705, 0.8709], ["O", "8f", 0.2004, 0.179, 0.3646]], "relaxed_in": "r²SCAN+U (U = 1.7 eV on Mn)", "starting_structure": "a calculated one from the Alexandria database"}, "ground_state": {"method": "r²SCAN+U", "program": "dft", "energy_above_hull_meV_per_atom": 46, "magnetic_order": "ferromagnetic"}, "notes_on_the_results": {"notes": ["The force constants were fitted to the forces in 78 randomly displaced supercells, without the long-range forces of Born charges, which couldn't be calculated.", "The conductivity would be 3% higher without four-phonon scattering, and 2% lower in the relaxation-time approximation.", "Our own correction for the longest sound waves, which phono3py's mesh samples poorly, gives 13% of the conductivity.", "The grains' walls are taken to scatter every phonon. The conductivity in grains includes 0.35 W/(m K) of tunnelling, which was calculated again with the walls' scattering added to the modes' widths. The values by axis within one grain include tunnelling.", "By the fitted force constants, the lowest optical mode at Γ is 82 cm⁻¹, moving the atoms mostly along b, with 44% of its kinetic energy on Pd, 33% on O (12% on O3 and 11% on O2) and 22% on As; and the lowest mode of the waves that double the cell, at q = (0, 0, 1/2), is 43 cm⁻¹, moving the atoms mostly along b, with 36% of its kinetic energy on Pd, 31% on O (11% on O3 and 10% on O2), 21% on As and 11% on Mn. A mode can be low because its atoms are heavy, so these shares needn't show which atom is held most loosely.", "A separate calculation of its harmonic spectrum, by frozen waves, found no imaginary mode at its own wavevectors.", "The remaining notes are on the crystal's structure and ground state.", "The crystal's relaxation began in space group P-31c with 18 atoms in the primitive cell, and didn't keep that symmetry."]}, "run_times": {"this_property": ["Drawing of randomly displaced supercells: 4 s on 4 vCPUs (Intel Xeon).", "r²SCAN+U single point, 82 runs (spin-polarised): from 43 s (54 atoms, 3×3×3 k-mesh) to 4.7 min (90 atoms, 18 k-points) on 16 vCPUs, summing to 2.3 h.", "PBEsol+U single point, 4 runs (18 atoms, spin-polarised): from 9 s (32 k-points, light settings) to 16 s (48 k-points) on 4 vCPUs (AMD EPYC), summing to 49 s.", "PBEsol+U single point (18 atoms, 500 k-points, spin-polarised): 30 s on 16 vCPUs (AMD EPYC).", "PBEsol+U search for the lowest filling of the orbitals, 2 runs (18 atoms, 18 k-points, spin-polarised, light settings): 8 to 9 s each on 4 vCPUs (AMD EPYC).", "PBEsol+U relaxation, 2 runs (18 atoms, spin-polarised): 21 s (96 k-points, 8 steps) and 22 s (256 k-points, 2 steps) on 16 vCPUs.", "PBEsol+U single point with band energies, 5 runs (18 atoms, 500 k-points, spin-polarised): from 24 s (bands at 32 k-points) to 66 s (bands at 349 k-points) on 16 vCPUs, summing to 3.0 min.", "phono3py and FourPhonon, phonon Boltzmann transport with three-phonon scattering and randomly sampled four-phonon processes, after a fit of force constants to given forces (18 atoms, 350 three-phonon q-points): 4.0 min on 16 vCPUs (Intel Xeon).", "Together these used 40 vCPU-hours."]}}